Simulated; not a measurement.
{"formula": "Eu2ScSbO6", "space_group": "Fm-3m", "property": "refractive index and optical absorption", "method": {"name": "r²SCAN by independent particles, moved to HSE06's gap, without excitons, local fields, phonons or spin–orbit coupling", "program": "dft", "known_error": "We have no test on magnets, and in our tests on 54 other crystals with direct gaps over 1.2 eV, it missed the refractive index measured below the gap by 3% on average."}, "notes": ["The onsets share the error of HSE06's gap. In our tests on three rock-salt chalcogenides of divalent europium, HSE06's gap was 1 to 1.5 eV narrower than the measured one, and we have no test on its other compounds.", "The remaining notes are on the crystal's structure and ground state.", "r²SCAN can make the volume of a compound of divalent Eu 5% too small.", "r²SCAN puts europium's filled 4f states too high, so the real gap may be much wider than r²SCAN's.", "With spin–orbit coupling a gap in r²SCAN is usually too narrow, so it needn't be nearer the real one than the gap without.", "r²SCAN can choose the wrong magnetic order, or give one to a crystal that really has none."], "caution": "Some of these results are doubtful; see the notes after them.", "values": {"refractive_index_at_long_wavelengths": 2.0, "electronic_permittivity": 4.01, "refractive_index_at_589_nm": 2.06, "abbe_number": 20, "onset_of_direct_absorption_at_1_per_μm_eV": 3.31, "onset_above_band_gap_eV": 0.34, "onset_of_direct_absorption_at_10_per_μm_eV": 3.61, "direct_absorption_at_589_nm_per_μm": 0, "efficiency_of_an_ideal_solar_cell_0.5_μm_thick_by_direct_absorption_percent": 2.5}, "structure": {"cell": {"a": 8.06}, "sites": [["Eu", "8c", 0.25, 0.25, 0.25], ["Sc", "4a", 0, 0, 0], ["Sb", "4b", 0.5, 0.5, 0.5], ["O", "24e", 0.2561, 0, 0]], "relaxed_in": "r²SCAN", "starting_structure": "a calculated one from the Open Quantum Materials Database"}, "ground_state": {"method": "r²SCAN", "program": "dft", "energy_above_hull_meV_per_atom": 84, "magnetic_order": "ferromagnetic"}, "notes_on_the_results": {"notes": ["Every transition is moved up by 2.04 eV, which makes the least direct gap 2.97 eV, as in HSE06. That is also its band gap.", "The transition across r²SCAN's least direct gap, at Γ, is forbidden or nearly so: its Kane energy 2|p|²/m is under 0.01 eV. No transition at that point up to 3.0 eV higher has a mean Kane energy of 1 eV.", "Direct absorption that is under 1 per μm, but can still matter in a thick piece, begins at the least direct gap of 2.97 eV.", "Up to 10 eV, the mean ε₂, smoothed by 0.1 eV, has peaks of 2.0 at 3.9 eV, 1.2 at 5.6 eV and 6.4 at 8.5 eV.", "Sunlight (AM1.5G) offers 2.0 mA/cm² above the band gap of 2.97 eV, of which a film 500 nm thick on a mirror, with no reflection at its front, absorbs 1.0. With only the radiative loss of a perfect absorber with that gap, a film's efficiency would be 2.5%. That is as uncertain as the absorption near the edge.", "The shift exceeds the gap that it corrects, so the strength of the absorption near the edge is uncertain. Where that absorption is strong, the index is uncertain too, even at long wavelengths. In a magnet one shift for all transitions is crude, and those within an ion's own shell, which colour many such crystals, are missing. If p, d or f levels of Sb form a band edge, spin–orbit coupling mixes them, which can brighten a weak or forbidden transition, though not one that parity forbids. r²SCAN misplaces the f levels of Eu, so the transitions from or to them are unreliable.", "Spin–orbit coupling, which is left out, narrows the band gap by an estimated 0.30 eV, and may move the onsets by as much. The Abbe number would be lower, with the edge so near to blue light. A solar cell's efficiency could be far from this one.", "The remaining notes are on the crystal's structure and ground state.", "Another structure of this formula, one built by analogy with a form of Sr₂ScSbO₆, in space group P2_1/c, lies 28 meV per atom below the crystal.", "Going by its formulas, the lowest mixture of competing phases holds more trivalent Eu than the crystal does. r²SCAN binds that ion too weakly, and so puts the crystal too low against that mixture."]}, "run_times": {"this_property": ["HSE06 single point with band energies (10 atoms, 4×4×4 k-mesh, bands at 1 k-point, spin-polarised): 10 s on 16 vCPUs (AMD EPYC).", "r²SCAN single point with independent-particle optics (10 atoms, 8×8×8 k-mesh, 114 bands, k·p interpolation between the k-points, spin-polarised): 84 s on 4 vCPUs (Intel Xeon).", "r²SCAN single point with independent-particle optics (10 atoms, 8×8×8 k-mesh, 1 k-point for the optics, 43 empty bands, spin-polarised): 57 s on 4 vCPUs (Intel Xeon).", "Together these used 12 vCPU-minutes."]}}